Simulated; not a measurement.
{"film": "CoSi2", "face": "CoSi₂(110)", "precursor": "Co(CH2CHCH2)(CO)3", "co_reactants": ["SiHCl3", "H2"], "about": "A calculated cycle of thermal atomic layer deposition (ALD), in growth on one face of the film itself, so it says nothing of nucleation on another material. Its values are calculated, and use a measurement only where they say so. The precursor and the process may never have been tried, and volatility wasn't calculated. * marks an adsorbed species, (g) a gas and (s) a solid. Formulas show which atoms are joined, and no multiple bonds.", "caveat": "In rev-vdW-DF2's tests of this slab with Cl, CO and an adatom, a finer k-mesh than the energies' moved an energy of adsorption by up to 0.03 eV (1.8%), a wider cell (where the site was the same) by 0.02 eV (1.3%), and more held layers by 0.03 eV (1.8%), where the percentages are of those energies' mean size.", "series": ["Thermal ALD on CoSi₂(110) with SiHCl3 and then H2, in which the metal's precursor changes", "Thermal ALD on CoSi₂(110) from Co(CH2CHCH2)(CO)3, in which the co-reactant changes", "Thermal ALD from Co(CH2CHCH2)(CO)3 and SiHCl3 and then H2, in which the film or its face changes"], "conditions": "Co(CH2CHCH2)(CO)3 at 10 Pa for 2 s, then SiHCl3 at 100 Pa for 10 s, then H2 at 100 Pa for 10 s, each followed by 5 s in vacuum.", "method": {"slab": "The slab was cut from the crystal at rev-vdW-DF2's lattice (a = 5.349 Å), and is 7.6 Å thick, with its lowest 60% of atoms held and Co and Si outermost. In rev-vdW-DF2 its surface energy is 16% above that of the lowest face that was tried, (111), at chemical potentials midway between those of the film's equilibria with its two neighbouring solids.", "dft": "Plane-wave PAW DFT in our DFT code. Each adsorbed fragment and each step was calculated alone on a slab about 11 to 14 Å wide. Learned potentials proposed poses and paths, and rev-vdW-DF2 gave the structures and the adsorbates' harmonic vibrations. r²SCAN+rVV10, optB88-vdW and RPBE are single points on those. optB88-vdW is close kin to rev-vdW-DF2, so their agreement shows little. RPBE has no dispersion, and can leave a molecule unbound on those structures, which acts as a false barrier to its landing, so its kinetics means little for bulky precursors.", "network": "The steps were listed by rule: the loss of each ligand, the scissions of small fragments, chosen transfers of H and of ligands, and the ways to volatile products. A step outside that list may be faster. A metal complex or silane that any of our cycles doses is taken only in the pose in which it lands, even where a step makes it on the face. Some have a form that is lower by 0.2 to about 2 eV, so such a step can be far too slow. A larger ligand breaks down only by the one or two routes that a rough search with the learned potential PET-MAD found easiest, and takes H in one order. That choice matters: for one Ru precursor, adding other cycles' carbon fragments cut the growth 7 to 600 times, and the precursor's own deposition thousands of times.", "rates": "Harmonic transition-state theory, on the adsorbates' own modes less a saddle's lowest, with those under 50 cm⁻¹ raised to that, and ideal gases with their full entropy. There's no tunnelling, and equivalent paths count once. Diffusion and a molecule's landing in its adsorbed state are assumed to have no barrier. An atom joins or leaves a solid, with no barrier, as a bare adatom. On a flat face a lone one usually lies well above the solid, so the last ligand may leave more easily at a real step or island. A metal atom can also do so with one of the face's O, as at a kink, and in a further run with one halogen. Either can give etching, which may or may not be real. Where DFT's layers of a compound film's own elements, or of Al or Zn, gather into islands, atoms also pass straight between those and the solids, which can speed etching as well as growth, though a step's values are a lone adatom's. Other atoms first have to leave theirs.", "simulation": "Our own mean-field rate equations, with 15 sites a nm² and nothing fitted to measurements, ran from the clean face for up to 100 cycles. Residues can go on building up for thousands, so even a growth that isn't marked as still changing may later fall, or stop. By-products never return, one with a metal, Si or B but no C or H leaves no faster than its vapour pressure in that functional allows (where it isn't also a reactant, and the calculated solids and 100 Pa of O2 can make it up; RPBE's is often many powers of ten above the others', and can give false etching), and the face keeps its structure. In a cycle, residues stay on top and block the face, and a solid that their chemical potentials favour is only noted. The precursor was also run by itself, on the steps that all its cycles on this face share, and once more with its metal's carbides, nitrides, oxides and phosphides free to grow and one atomic layer of the film within reach. Any carbon of its own can also become graphite, with no barrier, in a third such run, and in no other. In those three its own O, and its N except on a nitride, are crowded as its other fragments are. No other solid has a surface of its own, so the model can miss the growth of an oxide that ends a real window. The cycles ended sooner only where they repeated exactly, or were very slow to integrate. Any others are marked as still changing if their deposit varied by over 5% plus 0.005 atoms a nm² in the last 30, unless they swing. A swing's mean can depend on the time steps. The metal and each calculated compound of the film's two elements can grow, with no barrier to nucleation or to mixing, though a bare metal atom reaches a compound only through its pure solid, and one atomic layer of the earlier film can react in each cycle, or in the whole of a reactant's run by itself. Many windows rest on that depth. Si or B that nothing takes up stays adsorbed, so its dose limits itself by assumption. Bare foreign adatoms that are under 1e-20 a site name no solid, unless the face also holds islands of them, or bare carbon chains.", "crowding": "A fragment's binding weakens as in DFT's layers of it, or of one with the same two or more atoms other than H, and steeply beyond the densest, which a small cell can make too sharp for a large ligand. Any other, and NH3, is raised by the layer's spreading pressure times its van der Waals footprint, and if it's volatile by at most its binding. Any attraction in DFT's layers is left out, unless single atoms gather into islands. A gas with a calculated vapour pressure counts as volatile above 1e-4 Pa, a sharp switch that can itself start or stop the growth. Only this cycle's own layers lend their curves, so another cycle on this face may crowd the same fragment differently. A molecule that may lie on top of the layer takes almost no room, so one that evaporates slowly can pile up past a layer. A metal complex's saddle is raised as its reactants are, and any other by the mean of its two sides. There are no hydrogen bonds between unlike species, so NH3 and H2O are hindered too much. In 5678 of our rev-vdW-DF2 calculations of a fragment or a saddle in a layer of another, made after this rule was chosen, the mean rise was 0.52 eV, and 0.80 eV by this rule, whose mean error was 0.50 eV (77% of the rises' mean size). 40% of those layers were of O, CO, Cl or F, and 75% on pure metals. A full layer can jam, since a step's products need their whole size in it, which can give a false lack of growth. Growth can be very sensitive to those sizes: making one residue 7% smaller cut one cycle's a hundredfold, and giving fragments that differ only in H their own sizes, in place of one, moved some onsets by over 200 K, in several functionals alike. The model also assumes that H crowds only H, that bare metal atoms crowd only each other, that a co-reactant's own O, N, halogen, Si, B, Al or Zn species crowd only each other (but for O beside a halide or oxide precursor), and that all the rest crowd each other. In DFT's layers those groups do crowd each other. The assumption stands in for a real layer's defects and for reactions on top of it, so the groups' amounts can add up to more than a real face holds. One further run has a single group. Where a layer was calculated in two cells, and its lone fragment binds more strongly in the wider one than in the narrower, that gain is left out, as is any smaller repulsion."}, "checks_against_measurements": ["This model missed our pass mark against published processes (70% of each outcome right, and temperatures within 50 K, better than guessing their median and 75% in order). So did an earlier version, whose cases guided its changes. It ran at its own doses, on flat faces, and is fitted to no case, but wasn't built blind to any. Growth counted, self-limited or not, at any temperature that the paper tried, unless one foreign solid stayed favoured. The figures are rev-vdW-DF2's. Its new cases are too few for a pass. Of 6 processes that grew the metal, it grew it in 3, but all of those are just old cases with one more dose. In 6 that grew an oxide or a nitride, it grew no metal, but nothing else either. For 7 precursors, its temperatures of decomposition were a mean 219 K from the published ones (42% of the absolute temperature; +162 K with its sign), or 120 K (23%; +40 K) if their carbon can become graphite, against 85 K for guessing their median. Many of the published ones are only upper bounds, and one is disputed. On the old cases, which are no test of the changes, it grew the metal in 19 of the 24 that did (RPBE in 4, and rev-vdW-DF2 in 2 if every adsorbate crowds every other), and wrongly in 3 of the 11 that didn't. It was off by 78 K (16%; +58 K) in 18 lowest reported temperatures of growth, against 47 K for guessing, and by 267 K (50%; +255 K) in 8 of decomposition, or 126 K (24%; +37 K) with graphite, against 86 K. Temperatures outside 50 to 650 °C count as those ends, and without graphite 9 of the 15 precursors didn't decompose below 650 °C. Most of the processes that grew the metal burn the ligands of Ru, Rh or Ir, and none confirms the model's growth from a chloride, or of a silicide or an aluminide.", "The model also missed our pass mark on published processes for Co, Cu, Ni, Pt, W and four nitrides, with no silicide or aluminide among them. They were listed beforehand, but the model was then changed after runs on closely related cycles, and a few weren't calculated. In rev-vdW-DF2 it grew the metal in 13 of 15 that did (7 if every adsorbate crowds every other, and 4 in RPBE), though two of those were only a Cu precursor's own decomposition. The count stayed at 13 until more of nitrogen's steps were added, which made it 14, but that came after these results had been seen, so the gain is no test. It grew the metal in just 2 of 12 more that had been set aside as poorer tests. It grew a conducting nitride in 2 of 10 that did, and only from 450 °C. Of 28 that gave an oxide, another nitride or nothing, it wrongly grew the conductor in 11 (4 with that crowding), and nothing in 14. With O₂ or O₃ as the only co-reactant, all 12 processes of Co, Cu, Ni and W really gave oxides, but it gave the metal in 7. It was off by a mean 122 K (23% of the absolute temperature; +89 K with its sign) in 11 lowest reported temperatures of growth, most of all on the nitrides, against 79 K for guessing their median. In 11 temperatures of decomposition, many only bounds and none on Cu or Ni, it was off by 264 K (51%; +264 K), or 135 K (26%; +84 K) with graphite, against 66 K. Those figures count as 650 °C the 2 that didn't grow below that, and the 7 that didn't decompose (1 with graphite).", "Against the tabulated enthalpies of 26 whole reactions of 12 precursors (halides, carbonyls and RuO₄), for each molecule of precursor, the mean absolute error was 1.57 eV (47% of the mean size) in rev-vdW-DF2, 1.59 (47%) in r²SCAN+rVV10, 1.94 (57%) in optB88-vdW and 1.76 (52%) in RPBE. Every one was too far uphill in every method, so the methods' spread doesn't show this error. VASP repeated three of them in all but RPBE, and was a further 0.05 to 0.36 eV uphill (2% to 13% of the error). In rev-vdW-DF2, 93 differences between them of over 0.3 eV (5.1 on average) were 15% off, and 95% had the right sign. So rev-vdW-DF2 missed our pass mark (0.5 eV and 15%). For 3 that burn two precursors' ligands, the mean absolute error was 5.53 eV (8.9% of the mean size) in rev-vdW-DF2, 4.46 (7.1%) in r²SCAN+rVV10, 5.67 (9.1%) in optB88-vdW and 4.88 (7.8%) in RPBE. So rev-vdW-DF2 missed our pass mark (the same).", "Against 15 barriers of small molecules on Ru, Rh, Ir and NiAl, derived from measurements (three are those of functionals that match molecular beams, one of them RPBE), the mean absolute error was 0.41 eV (46% of the mean size) in rev-vdW-DF2, 0.50 (55%) in r²SCAN+rVV10, 0.35 (39%) in optB88-vdW and 0.16 (18%) in RPBE. On average rev-vdW-DF2 put the 7 from the gas 0.56 eV (77%) too low, the 5 splittings on the surface 0.29 eV (31%) too low and the 3 recombinations 0.28 eV (22%) too high. In rev-vdW-DF2, 29 differences between them of over 0.2 eV (0.87 on average) were 58% off, and 86% had the right sign. So rev-vdW-DF2 missed our pass mark (0.2 eV and 25%, with differences under 50% off and 85% right in sign). RPBE met it. Trends between faces are barely tested. No measured case had a halogen, a precursor or a large ligand, or was on Mo or a silicide.", "Against 9 binding energies of H, O and small molecules on Ru, Rh and Ir, derived from measurements, the mean absolute error was 0.33 eV (29% of the mean size) in rev-vdW-DF2, 0.49 (43%) in r²SCAN+rVV10, 0.33 (29%) in optB88-vdW and 0.29 (25%) in RPBE. In rev-vdW-DF2, all of them were too strong. RPBE's error is mostly that of NH₃ and two alkanes, which it binds too weakly or not at all. In rev-vdW-DF2, 7 differences between them of over 0.2 eV (0.61 on average) were 25% off, and 100% had the right sign. So rev-vdW-DF2 missed our pass mark (0.2 eV and 25%, with differences under 50% off and 85% right in sign). Trends between faces are barely tested. No measured case had a halogen, a precursor or a large ligand, or was on Mo or a compound."], "this_network": {"fragments": 75, "steps": {"with a saddle": 107, "with no saddle on their lowest proposed path": 3, "with an estimated top": 4, "dropped, since a fragment of theirs falls apart by itself": 2}, "layers": 17}, "how_steps_are_given": "Each functional's list is the reaction energy and the barrier (electronic, in eV), and log10 of the rate constant per second at 200, 300 and 400 °C. All are for the bare face, and count from reactants that lie apart, so crowding changes them. A rate is the constant times each reactant's coverage, and a landing's is for one site at its dose's pressure. The bonds and the prefactor are rev-vdW-DF2's, and the prefactor goes with the electronic barrier at 300 °C. The lists of fastest steps rank only scissions, chosen transfers and desorption, and not additions or most other reverse steps, which may be faster.", "cycle": {"simulation": "rev-vdW-DF2's at 350 °C", "outcome": "self-limited growth, off the film's composition, with solid C favoured", "its last cycle's balance for each Co atom, to two figures, without traces but with side reactions, which an endless supply of gas can make huge": "Co(CH2CHCH2)(CO)3(g) + 0.27 SiHCl3(g) + 0.63 H2(g) → 0.041 Co2Si(s) + 0.92 Co(s) + 0.92 CH3CHCH2(g) + 0.22 SiCl2(g) + 0.089 C2H4(g) + 3 CO(g) + 0.097 CH4(g) + 0.33 HCl(g)", "route": "One closed route along that cycle's net flows, for one unit of Co. Others run beside it, so its net reaction needn't be the balance. On balance this route takes up no SiHCl3.", "net": {"reaction": "Co(CH2CHCH2)(CO)3(g) + 1/2 H2(g) → Co(s) + CH3CHCH2(g) + 3 CO(g)", "electronic energy, and free energy at 200, 300 and 400 °C with each gas at 1 bar, in eV": {"rev-vdW-DF2": [2.04, 0.13, -0.25, -0.62], "r²SCAN+rVV10": [1.96, 0.04, -0.33, -0.7], "optB88-vdW": [1.96, 0.05, -0.33, -0.7], "RPBE": [1.57, -0.34, -0.72, -1.09]}, "agreement": "The functionals agree on the sign at 300 °C, where they differ by up to 0.47 eV, or 115% of its mean size.", "by_other_methods": {"about": "Enthalpy at 298 K, partly from measurement. The gases and the solid's free atoms are in each method, in Gaussians, with rev-vdW-DF2's vibrations. The atoms condense by their elements' measured enthalpies of sublimation (CRC Handbook, 2000), and a compound forms from its elements in rev-vdW-DF2. It has no spin–orbit coupling, whose lowering of a heavy atom would put deposition further downhill. No rate or simulation uses it. Against the tabulated enthalpies of 12 reductions of gaseous halides and oxides by H₂, the mean absolute error was 0.46 eV (20% of the mean size) in ωB97M-V, 0.55 (23%) in ωB97M(2) and 0.35 (15%) in CCSD(T). So ωB97M-V missed our pass mark (0.5 eV and 15%). On the 26 reactions by which the slabs' methods were checked, the mean absolute error was 0.72 eV (21% of the mean size) in ωB97M-V, 0.85 (25%) in ωB97M(2) and 0.32 (9.4%) in CCSD(T). On the 3 that burn ligands, the mean absolute error was 1.68 eV (2.7% of the mean size) in ωB97M-V, 1.68 (2.7%) in ωB97M(2) and 0.32 (2.1%) in CCSD(T) (on the 1 that gave a value). No scored case had Rh or Ir. The double hybrid ωB97M(2) can break down on Ni and Co complexes: it gives 4.0 eV for Ni(CO)4 → Ni + 4 CO, over twice CCSD(T)'s 1.9. No scored case had Co.", "enthalpy_at_25_°C_eV": {"ωB97M-V": -0.45, "ωB97M(2)": 3.32}}}, "doses": [{"dose": "Co(CH2CHCH2)(CO)3", "sum": "Co(CH2CHCH2)(CO)3(g) → Co(s) + CHCHCH* + 3 CO(g) + H2(g)", "steps": [{"step": "Co(CH2CHCH2)(CO)3(g) → Co(CH2CHCH2)(CO)3*", "rev-vdW-DF2": [-0.53, 0.0, 3.8, 3.7, 3.4], "r²SCAN+rVV10": [-0.64, 0.0, 3.8, 3.7, 3.7], "optB88-vdW": [-0.67, 0.0, 3.8, 3.7, 3.7], "RPBE": [0.31, 0.31, -4.2, -3.4, -2.8]}, {"step": "Co(CH2CHCH2)(CO)3* → Co(CO)3* + CH2CHCH2*", "note": "Its top isn't a converged saddle, but is held where a learned potential's was. In DFT further bonds parted beyond its top.", "rev-vdW-DF2": [-2.6, 0.1, 11.2, 11.4, 11.5], "r²SCAN+rVV10": [-3.02, 0.14, 10.8, 11.0, 11.2], "optB88-vdW": [-2.37, 0.09, 11.3, 11.4, 11.6], "RPBE": [-2.06, 0.0, 12.2, 12.2, 12.2], "log10_prefactor": 12.3}, {"step": "Co(CO)3* → Co(CO)2* + CO*", "rev-vdW-DF2": [-0.3, 0.31, 9.8, 10.4, 10.8], "r²SCAN+rVV10": [-0.3, 8.4, 9.2, 9.7], "optB88-vdW": [-0.36, 0.28, 10.1, 10.6, 10.9], "RPBE": [-0.39, 0.3, 9.9, 10.4, 10.8], "bonds_at_the_saddle": "Co–C 2.16 Å", "log10_prefactor": 13.1}, {"step": "Co(CO)2* → Co(CO)* + CO*", "note": "Its lowest proposed path had no saddle. Any further barrier is the height of a pose on that path over the lowest one.", "rev-vdW-DF2": [-1.37, 0.12, 12.2, 12.5, 12.7], "r²SCAN+rVV10": [-1.51, 0.19, 11.4, 11.8, 12.1], "optB88-vdW": [-1.23, 0.22, 11.1, 11.6, 11.9], "RPBE": [-1.32, 0.22, 11.1, 11.6, 12.0], "log10_prefactor": 13.5}, {"step": "Co(CO)* → Co* + CO*", "rev-vdW-DF2": [-0.18, 0.56, 6.8, 7.8, 8.5], "r²SCAN+rVV10": [-0.1, 0.66, 5.8, 7.0, 7.8], "optB88-vdW": [-0.23, 0.59, 6.5, 7.6, 8.3], "RPBE": [-0.23, 0.62, 6.2, 7.3, 8.1], "bonds_at_the_saddle": "Co–C 2.11 Å", "log10_prefactor": 12.7}, {"step": "CO* → CO(g)", "times": "3", "rev-vdW-DF2": [1.72, 1.72, -1.8, 1.2, 3.3], "r²SCAN+rVV10": [1.85, 1.85, -3.2, 0.1, 2.4], "optB88-vdW": [1.71, 1.71, -1.7, 1.3, 3.4], "RPBE": [1.39, 1.39, 1.7, 4.1, 5.8], "log10_prefactor": 16.3}, {"step": "Co* + CH2CHCH2* → Co(CH2CHCH2)*", "rev-vdW-DF2": [0.41, 0.88, 3.8, 5.5, 6.6], "r²SCAN+rVV10": [0.55, 1.04, 2.1, 4.1, 5.5], "optB88-vdW": [0.37, 0.91, 3.5, 5.2, 6.4], "RPBE": [0.46, 3.7, 5.4, 6.6], "bonds_at_the_saddle": "Co–C 2.63 Å", "log10_prefactor": 13.2}, {"step": "Co(CH2CHCH2)* → Co(CH2CHCH)* + H*", "rev-vdW-DF2": [0.14, 0.71, 6.6, 7.7, 8.5], "r²SCAN+rVV10": [-0.01, 0.68, 6.9, 8.0, 8.7], "optB88-vdW": [0.18, 0.81, 5.6, 6.8, 7.7], "RPBE": [0.28, 0.81, 5.5, 6.8, 7.7], "bonds_at_the_saddle": "C–H 1.86 Å", "log10_prefactor": 13.9}, {"step": "Co(CH2CHCH)* → Co* + CH2CHCH*", "note": "Its lowest proposed path had no saddle. Any further barrier is the height of a pose on that path over the lowest one.", "rev-vdW-DF2": [-0.74, 8.2, 9.0, 9.6], "r²SCAN+rVV10": [-0.85, 0.42, 8.4, 9.2, 9.8], "optB88-vdW": [-0.72, 0.38, 8.8, 9.6, 10.1], "RPBE": [-0.82, 0.26, 10.0, 10.6, 10.9], "log10_prefactor": 12.9}, {"step": "CH2CHCH* → CHCHCH* + H*", "rev-vdW-DF2": [-0.37, 5.2, 6.7, 7.7], "r²SCAN+rVV10": [-0.55, 0.87, 5.4, 6.8, 7.8], "optB88-vdW": [-0.32, 0.97, 4.4, 6.0, 7.1], "RPBE": [-0.28, 0.92, 4.9, 6.4, 7.5], "bonds_at_the_saddle": "C–H 1.77 Å", "log10_prefactor": 14.5}, {"step": "2 H* → H2*", "rev-vdW-DF2": [0.13, 0.34, 10.7, 11.4, 11.8], "r²SCAN+rVV10": [0.29, 0.49, 9.2, 10.1, 10.7], "optB88-vdW": [0.09, 0.34, 10.7, 11.4, 11.8], "RPBE": [0.07, 0.31, 11.1, 11.7, 12.1], "bonds_at_the_saddle": "H–H 1.38 Å", "log10_prefactor": 14.4}, {"step": "H2* → H2(g)", "rev-vdW-DF2": [0.39, 0.39, 11.3, 11.8, 12.2], "r²SCAN+rVV10": [0.52, 0.52, 9.9, 10.7, 11.2], "optB88-vdW": [0.36, 0.36, 11.6, 12.1, 12.4], "RPBE": [0.22, 0.22, 13.0, 13.1, 13.1], "log10_prefactor": 15.3}, {"step": "Co* → Co(s)", "reaction_energy_eV": {"r²SCAN+rVV10": 1.08, "optB88-vdW": 1.07, "RPBE": 1.26}}]}, {"dose": "H2", "sum": "CHCHCH* + 3/2 H2(g) → CH3CHCH2(g)", "steps": [{"step": "H2(g) → H2*", "times": "3/2", "rev-vdW-DF2": [-0.39, 0.0, 5.8, 5.7, 5.7], "r²SCAN+rVV10": [-0.52, 0.0, 5.8, 5.7, 5.7], "optB88-vdW": [-0.36, 0.0, 5.8, 5.7, 5.7], "RPBE": [-0.22, 0.0, 5.7, 5.5, 5.3]}, {"step": "H2* → 2 H*", "times": "3/2", "rev-vdW-DF2": [-0.13, 0.21, 12.0, 12.3, 12.5], "r²SCAN+rVV10": [-0.29, 0.2, 12.2, 12.5, 12.7], "optB88-vdW": [-0.09, 0.25, 11.7, 12.0, 12.3], "RPBE": [-0.07, 0.24, 11.8, 12.1, 12.3], "bonds_at_the_saddle": "H–H 1.38 Å", "log10_prefactor": 14.2}, {"step": "CHCHCH* + H* → CH2CHCH*", "rev-vdW-DF2": [0.37, 0.6, 2.9, 4.6], "r²SCAN+rVV10": [0.55, 1.42, -1.2, 1.5, 3.3], "optB88-vdW": [0.32, 1.29, 0.2, 2.6, 4.3], "RPBE": [0.28, 1.2, 1.2, 3.4, 5.0], "bonds_at_the_saddle": "C–H 1.77 Å", "log10_prefactor": 13.9}, {"step": "Co(CH2CHCH2)* + H* → Co* + CH3CHCH2*", "note": "Its top is the highest of several saddles.", "rev-vdW-DF2": [-0.83, 0.56, 7.2, 8.3, 9.0], "r²SCAN+rVV10": [-0.76, 0.58, 6.9, 8.0, 8.8], "optB88-vdW": [-0.96, 0.66, 6.1, 7.4, 8.2], "RPBE": [-1.08, 0.53, 7.5, 8.5, 9.2], "bonds_at_the_saddle": "Co–C 2.06 Å, C–H 1.54 Å", "log10_prefactor": 13.1}, {"step": "CH3CHCH2* → CH3CHCH2(g)", "rev-vdW-DF2": [1.36, 1.36, 4.1, 6.5, 8.1], "r²SCAN+rVV10": [1.53, 1.53, 2.3, 5.0, 6.8], "optB88-vdW": [1.45, 1.45, 3.2, 5.7, 7.5], "RPBE": [0.61, 0.61, 12.1, 13.1, 13.1], "log10_prefactor": 18.4}, {"step": "Co* + CH2CHCH* → Co(CH2CHCH)*", "note": "Its lowest proposed path had no saddle. Any further barrier is the height of a pose on that path over the lowest one.", "rev-vdW-DF2": [0.74, 0.5, 2.7, 4.2], "r²SCAN+rVV10": [0.85, 1.27, -0.5, 1.9, 3.6], "optB88-vdW": [0.72, 1.1, 1.3, 3.4, 4.8], "RPBE": [0.82, 1.09, 1.5, 3.5, 5.0], "log10_prefactor": 13.1}, {"step": "Co(CH2CHCH)* + H* → Co(CH2CHCH2)*", "rev-vdW-DF2": [-0.14, 0.56, 7.5, 8.5, 9.3], "r²SCAN+rVV10": [0.01, 0.69, 6.2, 7.4, 8.4], "optB88-vdW": [-0.18, 0.62, 6.8, 8.0, 8.8], "RPBE": [-0.28, 0.53, 7.8, 8.8, 9.5], "bonds_at_the_saddle": "C–H 1.86 Å", "log10_prefactor": 13.5}]}]}, "competing_reactions": {"fastest_steps_of_each_reactant_and_ligand": {"Co(CH2CHCH2)(CO)3*": [{"step": "Co(CH2CHCH2)(CO)3* → Co(CH2CHCH2)(CO)3(g)", "rev-vdW-DF2": [0.53, 0.53, 12.1, 12.9, 13.1], "r²SCAN+rVV10": [0.64, 0.64, 10.9, 11.9, 12.6], "optB88-vdW": [0.67, 0.67, 10.6, 11.6, 12.4], "RPBE": [-0.31, 0.0, 13.0, 13.1, 13.1], "log10_prefactor": 17.6}, {"step": "Co(CH2CHCH2)(CO)3* → Co(CO)3* + CH2CHCH2*", "values": "as above"}, {"step": "Co(CH2CHCH2)(CO)3* → Co(CH2CHCH)(CO)3* + H*", "rev-vdW-DF2": [-1.52, 0.1, 11.2, 11.1, 11.0], "r²SCAN+rVV10": [-2.07, 0.0, 13.0, 13.1, 13.0], "optB88-vdW": [0.36, 8.4, 8.8, 9.1], "RPBE": [-0.62, 1.09, 0.7, 2.4, 3.7], "bonds_at_the_saddle": "C–H 1.69 Å", "log10_prefactor": 12.0}], "SiHCl3*": [{"step": "SiHCl3* → SiCl3* + H*", "note": "Its lowest proposed path had no saddle. Any further barrier is the height of a pose on that path over the lowest one.", "rev-vdW-DF2": [-0.87, 0.0, 13.0, 13.1, 13.1], "r²SCAN+rVV10": [-1.07, 0.0, 13.0, 13.1, 13.1], "optB88-vdW": [-0.74, 0.0, 13.0, 13.1, 13.1], "RPBE": [-0.56, 0.0, 13.0, 13.1, 13.1], "log10_prefactor": 13.1}, {"step": "SiHCl3* → SiHCl3(g)", "rev-vdW-DF2": [0.43, 0.43, 12.1, 12.7, 13.1], "r²SCAN+rVV10": [0.48, 0.48, 11.6, 12.3, 12.8], "optB88-vdW": [0.53, 0.53, 11.1, 11.9, 12.4], "RPBE": [-0.24, 0.0, 13.0, 13.1, 13.1], "log10_prefactor": 16.5}, {"step": "SiHCl3* → SiHCl2* + Cl*", "rev-vdW-DF2": [0.37, 8.5, 9.1, 9.5], "r²SCAN+rVV10": [-1.13, 0.3, 9.2, 9.7, 10.1], "optB88-vdW": [-0.76, 0.46, 7.5, 8.3, 8.8], "RPBE": [-0.6, 0.67, 5.2, 6.4, 7.2], "bonds_at_the_saddle": "Si–Cl 2.15 Å", "log10_prefactor": 12.3}], "H2*": [{"step": "H2* → 2 H*", "values": "as above"}, {"step": "H2* → H2(g)", "values": "as above"}], "CH2CHCH2*": [{"step": "CH2CHCH2* → CH2CHCH* + H*", "rev-vdW-DF2": [-0.18, 0.66, 6.3, 7.4, 8.2], "r²SCAN+rVV10": [-0.31, 0.62, 6.8, 7.8, 8.5], "optB88-vdW": [-0.17, 0.7, 5.9, 7.0, 7.9], "RPBE": [-0.08, 0.73, 5.6, 6.8, 7.7], "bonds_at_the_saddle": "C–H 1.18 Å", "log10_prefactor": 13.2}], "CO*": [{"step": "CO* → CO(g)", "values": "as above"}, {"step": "CO* → C* + O*", "rev-vdW-DF2": [-0.12, 2.06, -9.5, -5.8, -3.2], "r²SCAN+rVV10": [-0.36, 2.14, -10.3, -6.5, -3.8], "optB88-vdW": [-0.15, 2.07, -9.5, -5.8, -3.2], "RPBE": [0.16, 2.39, -13.0, -8.6, -5.6], "bonds_at_the_saddle": "C–O 1.78 Å", "log10_prefactor": 12.4}]}, "the_precursor_alone": {"about": "One dose and purge of the precursor on the clean face at 400 °C, in rev-vdW-DF2's simulation.", "gases_given_off_less_taken_up_per_nm2": {"CO(g)": 11, "H2(g)": 3.6, "Co(CH2CHCH2)(CO)3(g)": -3.6, "C2H2(g)": 0.0073}, "left_on_each_nm2": {"Si*": 5.1, "Co*": 4.0, "CHCHCH*": 3.6}, "one_of_its_routes": "Co(CH2CHCH2)(CO)3(g) → Co* + CHCHCH* + 3 CO(g) + H2(g)", "steps": [{"step": "Co(CH2CHCH2)(CO)3(g) → Co(CH2CHCH2)(CO)3*", "values": "as above"}, {"step": "Co(CH2CHCH2)(CO)3* → Co(CO)3* + CH2CHCH2*", "values": "as above"}, {"step": "Co(CO)3* → Co(CO)2* + CO*", "values": "as above"}, {"step": "Co(CO)2* → Co(CO)* + CO*", "values": "as above"}, {"step": "CH2CHCH2* → CH2CHCH* + H*", "values": "as above"}, {"step": "CH2CHCH* → CHCHCH* + H*", "values": "as above"}, {"step": "Co(CO)* → Co* + CO*", "values": "as above"}, {"step": "CO* → CO(g)", "times": "3", "values": "as above"}, {"step": "2 H* → H2*", "values": "as above"}, {"step": "H2* → H2(g)", "values": "as above"}]}, "by_thermodynamics": {"about": "Each reactant's most favourable overall reaction by itself or with the film, whatever its rate, among the calculated solids and this network's gases, by rev-vdW-DF2's free energy at 300 °C.", "Co(CH2CHCH2)(CO)3": {"reaction": "17/2 CoSi2(s) + Co(CH2CHCH2)(CO)3(g) → 19/2 CoSi(s) + 3/2 SiO2(s) + 6 SiC(s) + 5/2 H2(g)", "electronic energy, and free energy at 200, 300 and 400 °C with each gas at 1 bar, in eV": {"rev-vdW-DF2": [-11.69, -11.76, -11.69, -11.6], "r²SCAN+rVV10": [-12.51, -12.58, -12.5, -12.42], "optB88-vdW": [-12.02, -12.09, -12.01, -11.93], "RPBE": [-8.55, -8.62, -8.55, -8.46]}, "agreement": "The functionals agree on the sign at 300 °C, where they differ by up to 3.95 eV, or 35% of its mean size."}, "SiHCl3": {"reaction": "SiHCl3(g) → 1/4 Si(s) + 3/4 SiCl4(g) + 1/2 H2(g)", "electronic energy, and free energy at 200, 300 and 400 °C with each gas at 1 bar, in eV": {"rev-vdW-DF2": [-0.01, -0.08, -0.09, -0.1], "r²SCAN+rVV10": [0.0, -0.07, -0.08, -0.09], "optB88-vdW": [0.0, -0.06, -0.07, -0.09], "RPBE": [0.08, 0.01, 0.0, -0.01]}, "agreement": "The functionals disagree on the sign at 300 °C, where they differ by up to 0.09 eV."}, "H2": "none"}, "decomposition_in_the_gas": {"method": "Single points in Gaussian bases in our DFT code, on PBE0-D3(BJ) structures, for the single steps that a search with the learned potential OrbMol-v2 found likeliest. Saddles have transition-state theory's rates, and bonds that break without one a ceiling, from rejoining at every collision. The rates are for 10 Pa of the vapour in 100 Pa of N2, and are forward ones alone, so less is lost where the products rejoin. Surfaces, chains and routes of several steps aren't counted, and can be far faster. Against 5 measured rates of silanes' and aluminium alkyls' eliminations at high pressure, the rates were off by a mean factor of 18.1 in ωB97M-V, 19.8 in PBE0-D3(BJ) and 86.0 in r²SCAN-D4. As free-energy barriers, in ωB97M-V, 8 differences between them of over 0.2 eV (0.68 on average) were 29% off, and 100% had the right sign. So ωB97M-V missed our pass mark (tenfold, with differences under 50% off and 85% right in sign). No transition metal's rate was checked, nor the slowing at low pressure. These rates aren't in the simulation.", "Co(CH2CHCH2)(CO)3": {"fastest_at_400_°C": "Co(CH2CHCH2)(CO)3 → Co(CH2CHCH2)(CO)2 + CO", "log10 of a ceiling on the calculated channels' forward rate per second at 200, 300 and 400 °C": {"ωB97M-V": [5.6, 6.3, 6.6], "PBE0-D3(BJ)": [4.8, 5.8, 6.3], "r²SCAN-D4": [3.1, 4.9, 5.8], "ωB97M(2)": [0.8, 3.6, 5.1], "CCSD(T)": [4.6, 5.7, 6.3]}}, "SiHCl3": {"fastest_at_400_°C": "SiHCl3 → SiCl2 + HCl", "log10 of the calculated channels' forward rate per second at 200, 300 and 400 °C": {"ωB97M-V": [-18.0, -12.5, -8.6], "PBE0-D3(BJ)": [-16.2, -11.0, -7.4], "r²SCAN-D4": [-15.6, -10.5, -7.0], "ωB97M(2)": [-18.8, -13.1, -9.2], "CCSD(T)": [-18.4, -12.8, -8.9]}}, "H2": {"fastest_at_400_°C": "H2 → 2 H", "log10 of a ceiling on the calculated channels' forward rate per second at 200, 300 and 400 °C": {"ωB97M-V": [-39.8, -31.6, -25.8], "PBE0-D3(BJ)": [-38.0, -30.1, -24.5], "r²SCAN-D4": [-39.4, -31.3, -25.6], "ωB97M(2)": [-39.8, -31.6, -25.8], "CCSD(T)": [-40.2, -31.9, -26.1]}}}}, "simulated_growth": {"about": "Simulated every 25 °C. Growth is the metal's atoms a nm² in the last cycle, and counts from 0.15. It's unlimited, as in chemical vapour deposition, if it's over 30 or if a dose of the precursor by itself still deposits over a quarter as much after 200 to 1,900 s of it, on the shared steps, which lack any traps or routes that this cycle's add. That deposit may then still be changing, by tenfold or more. What one reactant deposits otherwise is named at about that share, and etching is a net loss of the metal. Such rates assume an endless supply of gas. Self-limited growth needn't be saturated, since the cycle may clear the residues that stop a reactant by itself. A window is where growth is self-limited, the metal's share of the deposit is within 9 at.% of the film's, the precursor doesn't go on depositing with its residues, and no foreign solid is named. One is named only if it's favoured at the end of every dose (in unlimited growth, of the precursor's), among the elements and the incomplete set of compounds, nearly all binary, that were calculated. The face also has to hold over one atom a nm² of each of its foreign elements, even if only in whole ligands, so a solid may be favoured within a window too. Of several, the one that gains most for each of its atoms is named, though another may be more stable. All four functionals put every checked deposition from a halide, a carbonyl or RuO4 too far uphill, by about half of its enthalpy's mean size, so a lack of growth, or etching, may be false even where they agree.", "doubt": "The precursor's carbon has no sink in the model's main runs, so any that stays shuts the face, and limits the growth by assumption. A lack of deposition by the precursor alone, or a window's upper end, is therefore no sign that it's stable. In the other limit, if its carbon can also become graphite with no barrier, which may be too easy, the precursor alone first goes on depositing at 475 °C in rev-vdW-DF2. Only bare C atoms and chains become graphite, so any other fragments can jam the face, and delay that by over 100 K. Up to 400 °C the film is etched as CoCl2 in only some functionals (400 °C in RPBE), so that may be their error.", "rev-vdW-DF2": {"outcomes": {"50 to 175 °C": "no growth of CoSi2", "200 to 250 °C": "no growth of CoSi2, with solid C favoured", "275 to 475 °C": "self-limited growth, off the film's composition, with solid C favoured", "500 to 550 °C": "self-limited growth, off the film's composition", "575 °C": "no growth of CoSi2", "600 °C": "etching", "625 to 650 °C": "etching; a dose converts or removes nearly all of the main solid within reach, so the amounts may depend on that assumed depth"}, "°C": [100, 150, 200, 250, 300, 350, 400], "Co in a cycle": [0, 0, 0.068, 0.12, 0.24, 0.39, 0.53], "Si in a cycle": [0, 0, 0.068, 0.12, 0.012, 0.016, 0.034], "Co from the precursor alone, with no sink for its carbon": [0, 0, 0, 0, 0, 0, 0], "Co from the precursor alone, if its residues can form solids, and its carbon graphite, with no barrier": [0, 0, 0, 0, 0, 0, 0], "still_changing_in_the_last_cycle": "150 and 275 °C", "earlier_cycles_that_did_grow_where_the_last_doesn't,_if_ten_or_more": {"75 °C": 10, "100 °C": 10}, "C left in broken ligands by its first dose": [3.6, 4.2, 6.7, 10, 10, 11, 11], "at_250_°C_where_the_cycles_give_no_growth": {"left_on_each_nm2": {"CHCHCH*": 4.9, "Co*": 4.8, "SiCl*": 0.71, "Si*": 0.2}, "most_limiting_step": "Co(CH2CHCH2)(CO)3* → Co(CO)3* + CH2CHCH2*, in the dose and purge of Co(CH2CHCH2)(CO)3. Its barrier on the bare face is 0.10 eV. Made ten times faster both ways, it raises the growth a few cycles later from 0.12 to 0.3, the most of 24 tried that pile up no residue. Over the last 20 of 200 more cycles the mean growth is 0.3 with that haste, and 0.12 without."}}, "r²SCAN+rVV10": {"outcomes": {"50 to 200 °C": "no growth of CoSi2", "225 to 275 °C": "no growth of CoSi2, with solid SiC favoured", "300 to 325 °C": "no growth of CoSi2, with solid C favoured", "350 to 400 °C": "self-limited growth, off the film's composition, with solid C favoured", "425 °C": "etching, with solid C favoured", "450 to 475 °C": "etching, with solid C favoured; a dose converts or removes nearly all of the main solid within reach, so the amounts may depend on that assumed depth", "500 to 650 °C": "etching; a dose converts or removes nearly all of the main solid within reach, so the amounts may depend on that assumed depth"}, "°C": [100, 150, 200, 250, 300, 350, 400], "Co in a cycle": [0, 0, 0, 0.015, 0.048, 0.28, 0.7], "Si in a cycle": [0, 0, 0.014, 0.017, 0.049, 0.28, 0.69], "Co from the precursor alone, with no sink for its carbon": [0, 0, 0, 0, 0, 0, 0], "Co from the precursor alone, if its residues can form solids, and its carbon graphite, with no barrier": [0, 0, 0, 0, 0, 0, 0], "C left in broken ligands by its first dose": [6.5, 8.2, 11, 14, 15, 15, 15], "at_325_°C_where_the_cycles_give_no_growth": {"left_on_each_nm2": {"CHCHCH*": 4.9, "Co*": 4.4, "SiCl*": 1.9, "Si*": 1.8}, "most_limiting_step": "SiCl2* → SiCl2(g), in the dose and purge of SiHCl3. Its barrier on the bare face is 2.61 eV. Made ten times faster both ways, it raises the growth a few cycles later from 0.055 to 0.72, the most of 31 tried that pile up no residue. Over the last 20 of 200 more cycles the mean growth is 0.75 with that haste, and 0.055 without."}}, "optB88-vdW": {"outcomes": {"50 to 125 °C": "no growth of CoSi2", "150 to 275 °C": "no growth of CoSi2, with solid C favoured", "300 to 425 °C": "self-limited growth, off the film's composition, with solid C favoured", "450 to 475 °C": "etching, with solid C favoured", "500 °C": "etching, with solid C favoured; a dose converts or removes nearly all of the main solid within reach, so the amounts may depend on that assumed depth", "525 to 650 °C": "etching; a dose converts or removes nearly all of the main solid within reach, so the amounts may depend on that assumed depth"}, "°C": [100, 150, 200, 250, 300, 350, 400], "Co in a cycle": [0.027, 0.046, 0.072, 0.12, 0.25, 0.37, 0.56], "Si in a cycle": [0.013, 0.046, 0.073, 0.12, 0.021, 0.0075, 0], "Co from the precursor alone, with no sink for its carbon": [0.0089, 0.013, 0, 0, 0, 0, 0], "Co from the precursor alone, if its residues can form solids, and its carbon graphite, with no barrier": [0.0089, 0.013, 0, 0, 0, 0, 0], "still_changing_in_the_last_cycle": "100 to 125 °C", "C left in broken ligands by its first dose": [3.4, 5.3, 9.8, 10, 10, 10, 11], "at_275_°C_where_the_cycles_give_no_growth": {"left_on_each_nm2": {"Co*": 5.0, "CHCHCH*": 3.3, "CoCl*": 0.57}, "most_limiting_step": "Co(CH2CHCH2)(CO)3* → Co(CO)3* + CH2CHCH2*, in the dose and purge of Co(CH2CHCH2)(CO)3. Its barrier on the bare face is 0.09 eV. Made ten times faster both ways, it raises the growth a few cycles later from 0.13 to 0.23, the most of 16 tried that pile up no residue. Over the last 20 of 200 more cycles the mean growth is 0.23 with that haste, and 0.13 without."}}, "RPBE": {"outcomes": {"50 to 375 °C": "no growth of CoSi2", "400 to 450 °C": "etching", "475 to 650 °C": "etching; a dose converts or removes nearly all of the main solid within reach, so the amounts may depend on that assumed depth"}, "°C": [100, 150, 200, 250, 300, 350, 400], "Co in a cycle": [0, -0.0073, -0.0068, 0, -0.006, -0.042, -0.19], "Si in a cycle": [0, -0.017, -0.014, 0, -0.012, -0.084, -0.38], "Co from the precursor alone, with no sink for its carbon": [0, 0, 0, 0, 0, 0, 0], "Co from the precursor alone, if its residues can form solids, and its carbon graphite, with no barrier": [0, 0, 0, 0, 0, 0, 0], "still_changing_in_the_last_cycle": "75 and 200 to 225 °C", "where_the_film_loses_almost_only_Si,_which_can't_last": "175 °C", "C left in broken ligands by its first dose": [0, 0, 0, 0, 0, 0.008, 0.014], "at_375_°C_where_the_cycles_give_no_growth": {"left_on_each_nm2": {"Co*": 5.0, "CoCl*": 4.7}}}, "rev-vdW-DF2, if every adsorbate crowds every other": {"50 to 75 °C": "no growth of CoSi2", "100 to 350 °C": "no growth of CoSi2, with solid C favoured", "375 to 475 °C": "no growth of CoSi2", "500 to 650 °C": "no growth of CoSi2; the precursor by itself deposits more if its residues can form Co3C (which is unstable to its elements at 300 °C, and so stands for an impure film)"}, "rev-vdW-DF2, if a metal atom can join or leave the film with one halogen, as at a kink": {"50 to 175 °C": "no growth of CoSi2", "200 to 250 °C": "no growth of CoSi2, with solid C favoured", "275 to 475 °C": "self-limited growth, off the film's composition, with solid C favoured", "500 to 550 °C": "self-limited growth, off the film's composition", "575 °C": "no growth of CoSi2", "600 °C": "etching", "625 to 650 °C": "etching; a dose converts or removes nearly all of the main solid within reach, so the amounts may depend on that assumed depth"}}, "one_simulated_cycle": {"about": "Cycle 100 of rev-vdW-DF2's simulation at 350 °C, on each nm². Only the largest amounts are given.", "doses": [{"dose": "Co(CH2CHCH2)(CO)3", "gases_given_off_less_taken_up": {"CO(g)": 1.2, "H2(g)": 0.39, "Co(CH2CHCH2)(CO)3(g)": -0.39}, "left_after_its_purge": {"Co*": 5.0, "CoCl*": 5.0, "CHCHCH*": 2.5, "Co(CO)*": 1.4}, "change_in_solids": {"Co(s)": 0.39}}, {"dose": "SiHCl3", "gases_given_off_less_taken_up": {"SiHCl3(g)": -0.1, "SiCl2(g)": 0.087, "HCl(g)": 0.038, "H2(g)": 0.033, "CO(g)": 0.0077}, "left_after_its_purge": {"Co*": 5.0, "CoCl*": 4.9, "CHCHCH*": 2.5, "Co(CO)*": 1.4, "Cl*": 0.12}, "change_in_solids": {}}, {"dose": "H2", "gases_given_off_less_taken_up": {"H2(g)": -0.67, "CH3CHCH2(g)": 0.36, "HCl(g)": 0.093, "CH4(g)": 0.038, "C2H4(g)": 0.035}, "left_after_its_purge": {"Co*": 5.0, "CoCl*": 5.0, "CHCHCH*": 2.1, "Co(CO)*": 1.4}, "change_in_solids": {"Co(s)": -0.025}}]}, "simulated_window_up_to_400_°C": {"rev-vdW-DF2": "none", "r²SCAN+rVV10": "none", "optB88-vdW": "none", "RPBE": "none", "agreement": "No functional has one.", "rev-vdW-DF2, if every adsorbate crowds every other": "none", "rev-vdW-DF2, if a metal atom can join or leave the film with one halogen, as at a kink": "none", "self-limited growth, without the window's other conditions": {"rev-vdW-DF2": "275 to 400 °C", "r²SCAN+rVV10": "350 to 400 °C", "optB88-vdW": "300 to 400 °C", "RPBE": "none"}}}